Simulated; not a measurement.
{"formula": "La6C2O2N", "space_group": "C2/m", "property": "plasma frequency and Fermi velocity", "method": {"name": "r²SCAN", "program": "The DFT code and BoltzTraP2 26.3.1", "known_error": "In our tests on 28 metals, its plasma frequencies missed the measured ones by 13% in the median and were mostly too high, most of all in the magnets Fe and FeSn, at 1.7 and 2.6 times the measured."}, "notes": ["BoltzTraP2 interpolated the bands from 282 irreducible k-points. The sums over the Fermi surface are at 300 K, without spin–orbit coupling. The plasma frequency is Drude's, unscreened. All electrons are taken to have one mean free path λ, which isn't calculated. Correlations that make electrons heavier are left out.", "These are the figures of the magnetic order that is given, and can change much with that order.", "The remaining notes are on the crystal's structure and ground state.", "r²SCAN can give a metal moments that are too large, or that the real one lacks, and can choose the wrong order."], "caution": "The crystal's structure or ground state is in some doubt; see the notes after the results.", "structure": {"cell": {"a": 6.582, "b": 11.312, "c": 6.517, "beta": 110.29}, "sites": [["La", "4i", 0.2327, 0, 0.7677], ["La", "8j", 0.2422, 0.1734, 0.2458], ["C", "4g", 0, 0.3282, 0], ["O", "4h", 0, 0.1681, 0.5], ["N", "2a", 0, 0, 0]], "relaxed_in": "r²SCAN", "starting_structure": "a calculated one from the Alexandria database"}, "values": {"plasma_frequency_eV": 3.17, "rms_fermi_velocity_1e5_m_per_s": 4.95, "resistivity_times_mean_free_path_1e-16_ohm_m2": 25.0, "lowest_plasma_frequency_eV": 2.85, "highest_plasma_frequency_eV": 3.35, "resistivity_times_mean_free_path_along_best_axis_1e-16_ohm_m2": 22.2, "resistivity_times_mean_free_path_along_worst_axis_1e-16_ohm_m2": 29.8, "spin_polarisation_of_current_percent": -7}, "ground_state": {"method": "r²SCAN", "program": "dft", "energy_above_hull_meV_per_atom": 36, "magnetic_order": "ferromagnetic", "kind_of_order_is_decided_in_this_method": false}, "notes_on_the_results": {"notes": ["The plasma frequency is 3.35 eV along b, 3.30 at 16° from a and 2.85 at 16° from the normal to the ab plane, with a root mean square of 3.17.", "The resistivity times λ is 22.2 × 10⁻¹⁶ Ω m² along b, 24.1 at 14° from a and 29.8 at 14° from the normal to the ab plane, with a harmonic mean of 25.0.", "The mean plasma frequency is 2.16 eV for the majority spin and 2.33 eV for the minority spin, which add in squares. In these sums the two spins have 0.17 and 0.15 states per eV and atom, with root-mean-square velocities of 4.61 and 5.32 × 10⁵ m/s. With one relaxation time, the current's spin polarisation is 7%, in favour of the minority spin.", "The remaining notes are on the crystal's structure and ground state.", "The magnetic order is undecided, since a rougher run with opposed spins, which are slight within the atomic spheres, ended near or below parallel spins and wasn't followed up."]}, "run_times": {"this_property": ["r²SCAN single point with band energies, 3 runs (11 atoms, 448 k-points, spin-polarised): from 30 s (bands at 100 k-points) to 53 s (bands at 282 k-points) on 16 vCPUs (AMD EPYC), summing to 2.1 min.", "BoltzTraP2, band interpolation and Boltzmann transport, 2 runs (11 atoms): 5 s (7 bands, 100 irreducible k-points) and 5 s (8 bands, 282 irreducible k-points) on 4 vCPUs (AMD EPYC).", "Together these used 35 vCPU-minutes."]}}